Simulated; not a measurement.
{"what": "the O 1s, Ti 2p and Al 2p XPS lines at a defect", "defect": "interstitial O", "place": "2.1 Å from the electrode's outer plane at interface 2", "stack": "amorphous Al₂O₃ between TiN(001) electrodes with 5.2 more O per nm²", "series": ["XPS lines: Interstitial O, in a stack of amorphous Al₂O₃ between TiN(001) electrodes with 5.2 more O per nm², by its depth", "XPS lines: Interstitial O at the interface, for amorphous Al₂O₃ between electrodes, by the electrode"], "model": "The clean cell has 312 atoms and an area of 116 Å², with sides of 10.8 and 10.8 Å. It repeats the electrode and the oxide with no vacuum, so it's a shorted capacitor with two interfaces, whose outer planes of metal are 18.9 Å apart. The electrode is 5 atomic planes of rock-salt TiN(001). It has r²SCAN's lattice. The oxide has 6 O atoms beyond its formula for each interface. So thin a glass lies partly in layers along the electrodes. The learned potential PET-MAD melted the oxide and cooled it over 19 ps to its bulk's density, with springs that kept the electrode whole and the layers from mixing. r²SCAN took the lowest of 3 such stacks, tried 14 local disturbances on it (none of the last round lowered it by over 0.06 eV), and relaxed its atoms and period. It is one model, and a real interface has many structures. A barrier comes from a straight line through the oxide's inner potentials, extended towards the metal, though in a glass they can bend. ", "method": "XPS binding energies by ΔSCF in VASP 6.6.1, with plane waves to 420 eV and PAW potentials, in the meta-GGA r²SCAN, the meta-GGA LAK and the GGA PBEsol, each self-consistent. A binding energy is the total energy with one core electron taken from one atom, less the ground state's, with the atoms held. The valence electrons relax about the hole. The hole is spherical and has no spin, and the other core electrons are frozen, so there are no multiplets, spin–orbit splittings, satellites or widths. The structures were relaxed beforehand in our DFT code's r²SCAN. The runs have the one k-point (¼, ¼, 0), 0.2 eV of Gaussian smearing and no spin. The electron goes to the Fermi level, so the cell stays neutral. The hole's periodic images are removed by this study's own model of a Gaussian charge between grounded plates, with the oxide's calculated optical permittivity. The metal's electrons screen the hole, partly on its own atom, whose gain is counted in the bands within about 1 eV of the Fermi level. Holes are made only in the metal and within about 5.5 Å of it, since in so small a cell a further one and its images can pull the oxide's conduction band down to the Fermi level. The defect has the lowest form that a search found near its site, from starts that were built by rule or proposed by learned potentials. It's named as it was built, and its bonds show what it became. Only a few of the added and near atoms have a hole. Most near ones were picked for a bond to an added atom or for the largest change of their potential in our DFT code, so they aren't typical. The Fermi level sets its charge. Its own images are removed by that model too, with the static permittivity and a charge that is fitted to the far atoms' levels. The PAW files are Al_GW, N, O and Ti_sv. Where mixing didn't settle, a run went on by direct minimisation, and any error from FEXCP is that first try's.", "known_errors": "Against measurements, this study's HSE06 values (r²SCAN's at metals) were off on average by 0.32 eV (28.4%) in 55 shifts of atoms at interfaces or defects (with the right sign in 50 of the 51 of 0.3 eV or more), 0.33 eV (12.1%) in 16 shifts between layers (with the right sign in 16 of the 16 of 0.3 eV or more) and 0.42 eV (42% of a typical shift of 1 eV) in 38 lines counted from another element's or from a metal's Fermi level. Our marks are 25% with nine right signs in ten for each of the first two groups, and 0.5 eV for the third. By those, the first misses. Without GeO₂'s values, whose miss led us to change Ge's PAW file, the first group was 0.29 eV (26.6%) off, and the first misses. 49 more measured values have no calculated one. A measured peak's assignment to a bonding is itself often inferred, and some were measured on another shell, as Ga's and Ge's 3d. Of the shifts in the first two groups, O's 12 were 0.50 eV (32.1%) off. As a test of the frozen core, HSE06's shifts between gas molecules were set against all-electron ΔSCF in PySCF: O 1s was, on average over 15 shifts, 0.02 eV (1%) off; Ti 2p was, in one shift, 0.29 eV (7%) too large; Al 2p was, on average over 2 shifts, 0.15 eV (12%) off. The oxide's binding energies include this model's interface dipole, and are probably too high: against 18 measurements, such stacks' barriers for electrons in our DFT code's HSE06 were 0.8 eV off on average (25%) with oxidised interfaces and 1.3 eV (42%) with stoichiometric ones, mostly too low. In r²SCAN, in two stacks on Ru, a 4 × 4 mesh of k-points lowered the metal's line by 0.12 to 0.13 eV, which can be most of a metal atom's shift, and six of the oxide's by up to 0.06 eV (6% of a shift of 1 eV). In four stacks, twice the area moved eight of the oxide's lines by −0.07 to +0.12 eV. It raised most those whose hole draws part of an electron into the oxide, as happens where the barrier is low. ", "notes": ["With the defect, Ti19 lies 2.6 Å from its own site in the clean stack; the added O313 has taken the site of O311, which has moved by 2.5 Å; 17 bonds beyond the defect's own atoms have formed or broken, so the changes include a rearrangement of the stack.", "A hole within 3.5 Å of the metal can take much of an electron from it. Its value is then that of this well-screened state, which lies up to about 1 eV under the poorly screened one, may hold only part of the line's intensity, and doesn't count in a mean line. That is so in r²SCAN, LAK and PBEsol for Ti19 with the defect."], "conventions": "A shift is positive where the binding energy is higher, and counts from a layer's mean line in the clean stack: O 1s and Al 2p from that of the amorphous Al₂O₃ and Ti 2p from that of the electrode. A mean line is that of the layer's regular inner atoms, with their mean initial state and the mean screening of up to three of them. In the oxide they are those 3 to 5.5 Å from the metal, which screens them more than it would a thick film, and so unevenly that this zero is uncertain by a few tenths of an eV. A shift's initial-state part is that of the core's Kohn–Sham level in the ground state, and its final-state part is the rest, which comes from how the hole is screened. Each binding energy is calculated as a difference from the same line in a gas, and put on an absolute scale by the measured O 1s at 539.9 eV in H₂O (as given in Huang, J. Chem. Theory Comput., 20, 7990, 2024), Ti 2p₃/₂ at 465.4 eV in TiCl₄ (as given in Kahk, Faraday Discuss., 236, 364, 2022) and Al 2p at 79.33 eV in Al(C₅H₇O₂)₃ (as given in Schaaf, Lawrence Berkeley Laboratory preprint LBL-4176, 1975, on an old scale that is probably about 0.2 eV low). A shift uses no measured value. Bader charges are our DFT code's, in r²SCAN, without the hole. Atoms keep their numbers in the clean stack. A depth counts from the plane that divides two layers, which an interface's own atoms can lie on either side of. Added atoms follow the last. A change is an atom's binding energy with the defect, less its own in the clean stack. Places in Å count from the defect's centre, with z across the layers.", "mean_lines_of_the_clean_stack": [{"line": "Ti 2p", "layer": "electrode", "inner_atoms": 13, "of_which_a_hole_counts_in_the_mean": 1, "shift_eV": "the zero", "Ti 2p₃/₂ binding energy from the Fermi level, eV": {"r²SCAN": 455.04, "LAK": 454.91, "PBEsol": 455.49}, "standard_deviation_of_their_initial_state_shifts_in_PBEsol_eV": 0.03}, {"line": "Al 2p", "layer": "amorphous Al₂O₃", "inner_atoms": 20, "of_which_a_hole_counts_in_the_mean": 3, "shift_eV": "the zero", "Al 2p binding energy from the Fermi level, eV": {"r²SCAN": 74.41, "LAK": 74.45, "PBEsol": 74.41}, "standard_deviation_of_their_initial_state_shifts_in_PBEsol_eV": 0.33, "part of the line that is screening by the other layers, in the continuum model, eV": -0.52}, {"line": "O 1s", "layer": "amorphous Al₂O₃", "inner_atoms": 29, "of_which_a_hole_counts_in_the_mean": 3, "shift_eV": "the zero", "O 1s binding energy from the Fermi level, eV": {"r²SCAN": 530.75, "LAK": 530.79, "PBEsol": 530.82}, "standard_deviation_of_their_initial_state_shifts_in_PBEsol_eV": 0.58, "part of the line that is screening by the other layers, in the continuum model, eV": -0.48}], "the_same_atoms_in_the_clean_stack": [{"atom": "Ti19", "place": "0.3 Å outside the electrode's outer plane at interface 2", "bonds_angstrom": {"O311": 1.766, "N7": 2.136, "N8": 2.144, "N1": 2.154, "N16": 2.173, "N37": 2.487}, "bader_charge": 2.06, "Ti 2p shift, eV": {"r²SCAN": 1.03, "LAK": 1.06, "PBEsol": 0.9}, "parts_of_PBEsol's_shift_eV": {"initial_state": 0.49, "final_state": 0.41}, "Ti 2p₃/₂ binding energy from the Fermi level, eV": {"r²SCAN": 456.06, "LAK": 455.97, "PBEsol": 456.39}}, {"atom": "Al291", "place": "3.1 Å into the amorphous Al₂O₃ from the electrode's outer plane at interface 2", "bonds_angstrom": {"O285": 1.758, "O311": 1.77, "O171": 1.793, "O307": 1.832}, "bader_charge": 2.58, "Al 2p shift, eV": {"r²SCAN": -0.08, "LAK": -0.1, "PBEsol": -0.06}, "parts_of_PBEsol's_shift_eV": {"initial_state": 0.18, "final_state": -0.24}, "Al 2p binding energy from the Fermi level, eV": {"r²SCAN": 74.32, "LAK": 74.35, "PBEsol": 74.35}, "its_gain_of_electrons_with_the_hole_in_r²SCAN": 0.0}, {"atom": "O309", "place": "1.8 Å into the amorphous Al₂O₃ from the electrode's outer plane at interface 2", "bonds_angstrom": {"Al257": 1.711, "Ti26": 1.72}, "bond_angles_degrees": [159], "bader_charge": -1.28, "O 1s shift, eV": {"r²SCAN": -1.22, "LAK": -1.23, "PBEsol": -1.17}, "parts_of_PBEsol's_shift_eV": {"initial_state": 0.11, "final_state": -1.28}, "O 1s binding energy from the Fermi level, eV": {"r²SCAN": 529.53, "LAK": 529.55, "PBEsol": 529.66}, "its_gain_of_electrons_with_the_hole_in_r²SCAN": 0.0}], "with_the_defect": [{"place": "2.1 Å into the amorphous Al₂O₃ from the electrode's outer plane at interface 2", "new_bonds_angstrom": {"Ti12–O313": 1.88, "Ti19–O182": 2.21, "Ti19–O210": 2.05, "Ti19–O214": 2.16, "Ti19–O309": 1.97, "Ti19–O313": 2.1, "Al156–O311": 1.85, "Al184–O311": 1.8, "Al257–O310": 1.9, "Al280–O297": 1.98, "Al291–O313": 1.87}, "broken_bonds_angstrom": {"N2–Ti12": 3.47, "N7–Ti19": 3.66, "N8–Ti19": 4.66, "Ti12–N18": 3.58, "Ti12–N30": 3.47, "N16–Ti19": 3.73, "Ti19–N37": 4.72, "Al137–O210": 2.54, "Al291–O311": 2.78}, "atoms_with_a_hole": [{"atom": "O313", "which": "added", "place": "2.1 Å into the amorphous Al₂O₃ from the electrode's outer plane at interface 2", "bonds_angstrom": {"Al291": 1.871, "Ti12": 1.884, "Ti19": 2.096}, "bond_angles_degrees": [115, 122, 123], "bader_charge": -1.4, "O 1s shift, eV": {"r²SCAN": 0.08, "LAK": 0.1, "PBEsol": 0.02}, "parts_of_PBEsol's_shift_eV": {"initial_state": 1.22, "final_state": -1.2}, "O 1s binding energy from the Fermi level, eV": {"r²SCAN": 530.83, "LAK": 530.89, "PBEsol": 530.84}, "its_gain_of_electrons_with_the_hole_in_r²SCAN": 0.0}, {"atom": "Ti19", "which": "bonded to the added O", "place": "2.0 Å into the amorphous Al₂O₃ from the electrode's outer plane at interface 2", "bonds_angstrom": {"O311": 1.889, "O309": 1.966, "O210": 2.046, "O313": 2.096, "O214": 2.159, "N1": 2.163, "O182": 2.208}, "bader_charge": 2.26, "Ti 2p shift, eV": {"r²SCAN": 1.61, "LAK": 1.65, "PBEsol": 1.41}, "parts_of_PBEsol's_shift_eV": {"initial_state": 1.45, "final_state": -0.04}, "Ti 2p₃/₂ binding energy from the Fermi level, eV": {"r²SCAN": 456.64, "LAK": 456.57, "PBEsol": 456.89}, "its_gain_of_electrons_with_the_hole_in_r²SCAN": 1.11, "change_eV": {"r²SCAN": 0.58, "LAK": 0.6, "PBEsol": 0.51}, "parts_of_PBEsol's_change_eV": {"initial_state": 0.97, "final_state": -0.46}}, {"atom": "Al291", "which": "bonded to the added O", "place": "3.2 Å into the amorphous Al₂O₃ from the electrode's outer plane at interface 2", "bonds_angstrom": {"O285": 1.763, "O171": 1.786, "O307": 1.794, "O313": 1.871}, "bader_charge": 2.58, "Al 2p shift, eV": {"r²SCAN": 0.24, "LAK": 0.26, "PBEsol": 0.2}, "parts_of_PBEsol's_shift_eV": {"initial_state": 0.41, "final_state": -0.21}, "Al 2p binding energy from the Fermi level, eV": {"r²SCAN": 74.65, "LAK": 74.7, "PBEsol": 74.61}, "its_gain_of_electrons_with_the_hole_in_r²SCAN": 0.0, "change_eV": {"r²SCAN": 0.32, "LAK": 0.36, "PBEsol": 0.26}, "parts_of_PBEsol's_change_eV": {"initial_state": 0.23, "final_state": 0.03}}, {"atom": "O309", "which": "3.0 Å from the defect's centre", "place": "1.8 Å into the amorphous Al₂O₃ from the electrode's outer plane at interface 2", "bonds_angstrom": {"Al257": 1.815, "Ti26": 1.884, "Ti19": 1.966}, "bond_angles_degrees": [105, 109, 137], "bader_charge": -1.35, "O 1s shift, eV": {"r²SCAN": -0.51, "LAK": -0.54, "PBEsol": -0.5}, "parts_of_PBEsol's_shift_eV": {"initial_state": 0.75, "final_state": -1.25}, "O 1s binding energy from the Fermi level, eV": {"r²SCAN": 530.24, "LAK": 530.25, "PBEsol": 530.32}, "its_gain_of_electrons_with_the_hole_in_r²SCAN": 0.0, "change_eV": {"r²SCAN": 0.71, "LAK": 0.69, "PBEsol": 0.67}, "parts_of_PBEsol's_change_eV": {"initial_state": 0.64, "final_state": 0.03}}], "near_atoms_angstrom": {"O313": [0.0, 0.0, 0.0], "Al291": [-1.34, 0.78, -1.05], "Ti12": [0.84, 1.18, 1.21], "Ti19": [0.29, -2.07, 0.1], "O311": [-0.93, -1.95, -1.34], "O285": [-2.31, 1.46, 0.26], "O133": [1.46, 2.45, -0.06], "O309": [2.23, -1.95, 0.37], "N8": [-0.52, 1.97, 2.27], "O171": [-0.85, 2.2, -2.02], "N7": [2.1, 0.23, 2.29], "Al158": [1.61, -0.65, -2.63], "O167": [0.03, 0.02, -3.15], "O307": [-2.66, -0.26, -1.68], "O214": [1.31, -2.25, -1.79], "N1": [0.31, -2.24, 2.26], "O140": [2.58, 0.69, -1.92]}, "PBEsol's initial-state changes of the near atoms' lines, with no hole, eV": {"Al291 2p": 0.23, "Ti12 2p": -0.19, "Ti19 2p": 0.97, "O311 1s": -0.45, "O285 1s": -0.04, "O133 1s": 0.11, "O309 1s": 0.64, "N8 1s": -0.52, "O171 1s": -0.02, "N7 1s": -0.49, "Al158 2p": 0.16, "O167 1s": 0.09, "O307 1s": -0.42, "O214 1s": 0.19, "N1 1s": -0.09, "O140 1s": 0.15}}], "agreement_of_the_functionals_on_the_changes": {"margin": 0.1, "all methods": {"on_each_atom's_sign": {"agree": 3, "disagree": 0}, "on_each_pair's_order": {"agree": 2, "disagree": 0, "too_close_to_tell": 1}}, "LAK against r²SCAN": {"on_each_atom's_sign": {"agree": 3, "disagree": 0}, "on_each_pair's_order": {"agree": 2, "disagree": 0, "too_close_to_tell": 1}, "mean_difference": 0.0133, "mean_absolute_difference_as_percent_of_the_mean_size": 5.0, "mean_absolute_difference_in_changes_between_atoms_as_percent_of_their_mean_size": 15.4}, "PBEsol against r²SCAN": {"on_each_atom's_sign": {"agree": 3, "disagree": 0}, "on_each_pair's_order": {"agree": 3, "disagree": 0}, "mean_difference": -0.0567, "mean_absolute_difference_as_percent_of_the_mean_size": 10.6, "mean_absolute_difference_in_changes_between_atoms_as_percent_of_their_mean_size": 7.7}}, "median minutes for one hole on 32 CPUs, with each functional starting from the last one's orbitals": {"PBEsol": 8.9, "r²SCAN": 7.5, "LAK": 5.1}, "run_times": ["single points of the ground state in VASP, in PBEsol, then r²SCAN, then LAK, 2 runs (312 to 313 atoms): 1,322 to 1,691 s each on 32 vCPUs (AMD EPYC).", "single points with a core hole in VASP, in PBEsol, then r²SCAN, then LAK, 14 runs (312 to 313 atoms): 826 to 1,557 s each on 32 vCPUs (AMD EPYC, Intel Xeon)."]}